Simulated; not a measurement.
{"formula": "Eu3InP3", "space_group": "Pnma", "property": "optical response and colour of a metal", "method": {"name": "r²SCAN+rVV10", "program": "dft", "known_error": "In our tests on 21 metals, its reflectance near 633 nm missed the measured one by 4 percentage points in the median, but by 19 to 28 in copper, TiN and AuAl₂, and in an earlier test by 38 in VN."}, "notes": ["The spectrum is that of independent particles, without local fields or spin–orbit coupling. The free electrons' damping isn't calculated, but taken as 0.1 eV. The transitions between bands are smeared by 0.1 eV, and their lifetimes, which would smooth peaks and dips, are left out.", "A reflectance is a flat surface's at normal incidence, and the colour is that of its mirror reflection in daylight. They and ε are means over polarisations. The film is free-standing and has that mean ε, and the sunlight is AM1.5G. The sphere is far smaller than the wavelength, and a value for a range is a mean over photon energy.", "These are the figures of the magnetic order that is given, and can change much with that order. The plasma energy and colour can be far off if the moments are false. r²SCAN+rVV10 misplaces the f levels of Eu, so the transitions from or to them are unreliable.", "The remaining notes are on the crystal's structure and ground state.", "r²SCAN can make the volume of a compound of divalent Eu 5% too small."], "caution": "Some of these results are doubtful; see the notes after them.", "values": {"unscreened_plasma_energy_of_free_electrons_eV": null, "polarisation_of_plasmon_and_onset": "none, as they are those of the mean ε", "lowest_plasmon_eV": null, "interband_onset_eV": null, "reflectance_percent": {"450 nm": 36, "550 nm": 32, "633 nm": 28, "650 nm": 28}, "permittivity_at_633_nm": {"ε1": 9.7, "ε2": 3.3}, "interband_ε2": {"0.5 eV": 17, "0.75 eV": 14, "1 eV": 9.3, "1.25 eV": 6.2, "1.5 eV": 4.0, "2 eV": 3.4, "3 eV": 9.9, "5 eV": 10}, "colour_CIELAB": {"L*": 63, "a*": -2, "b*": -6, "C*": 6}, "sunlight_absorbed_by_an_opaque_piece_percent": 68, "daylight_through_a_10_nm_film_percent": 53, "width_of_hyperbolic_range_eV": 0.0, "absorption_of_a_small_sphere_in_water_um2_per_um3": {"400 to 700 nm": 6.5, "700 to 1350 nm": 5.8}, "mean_interband_ε2_from_800_to_2500_nm": 9.8}, "structure": {"cell": {"a": 12.54, "b": 4.23, "c": 13.331}, "sites": [["Eu", "4c", 0.0743, 0.25, 0.1078], ["Eu", "4c", 0.2748, 0.25, 0.2969], ["Eu", "4c", 0.3562, 0.25, 0.0053], ["In", "4c", 0.0493, 0.25, 0.6989], ["P", "4c", 0.052, 0.25, 0.3613], ["P", "4c", 0.0941, 0.25, 0.8884], ["P", "4c", 0.2461, 0.25, 0.6293]], "relaxed_in": "r²SCAN+rVV10", "starting_structure": "a measured one from the Crystallography Open Database"}, "ground_state": {"method": "r²SCAN+rVV10", "program": "dft", "energy_above_hull_meV_per_atom": 20, "magnetic_order": "ferromagnetic"}, "notes_on_the_results": {"notes": ["In this method it is a semimetal, whose few free carriers depend on how the Fermi level is smeared. Their plasma energy comes out about 0.7 eV (0.5 along a, 1.1 along b and 0.5 along c), which is too rough to count as a value, and the plasmon gets none either.", "Up to 8 eV, the mean ε₂ of the transitions between bands has a local peak of 12 at 3.4 eV. It is already over 1 at 0.3 eV, the lowest energy that is looked at, so no onset is given.", "Between 0.5 and 5 eV, a small sphere of it in water absorbs with its most prominent peak at 1.24 eV, where its cross-section for each volume is 7.0 μm² per μm³ and ε is 4.7 + 6.2i for the polarisation that absorbs most. By 5 eV that cross-section has risen further, to 46. The sphere's plasmon needs ε₁ near −3.5 and a small ε₂.", "From 4.84 eV to 5.15 eV, ε₁ is negative for one polarisation and positive for another. But to count as hyperbolic it has to be larger in size than ε₂ in both, and no such range is 0.05 eV wide. Within that stretch it comes nearest at 5.06 eV, where ε is 0.02 + 11i along a, 0.35 + 9.6i along b and −0.39 + 9.4i along c.", "The remaining notes are on the crystal's structure and ground state.", "r²SCAN puts europium's filled 4f states too high, which often closes a gap, and then makes its magnetic order unreliable. In that functional the crystal's electrons nearly fill whole bands, so the real one may well be a semiconductor.", "r²SCAN+rVV10 can choose the wrong magnetic order in a metal."]}, "run_times": {"this_property": ["r²SCAN+rVV10 single point with independent-particle optics (28 atoms, 144 k-points, 72-point k-mesh for the optics, 539 bands, k·p interpolation between the k-points, spin-polarised): 6.7 min on 16 vCPUs (AMD EPYC)."]}}